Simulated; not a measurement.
{"formula": "La2Cu4ZnSn", "space_group": "P-3m1", "property": "plasma frequency and Fermi velocity", "method": {"name": "r²SCAN", "program": "The DFT code and BoltzTraP2 26.3.1", "known_error": "In our tests on 28 metals, its plasma frequencies missed the measured ones by 13% in the median and were mostly too high, most of all in the magnets Fe and FeSn, at 1.7 and 2.6 times the measured."}, "notes": ["BoltzTraP2 interpolated the bands from 414 irreducible k-points. The sums over the Fermi surface are at 300 K, without spin–orbit coupling. The plasma frequency is Drude's, unscreened. All electrons are taken to have one mean free path λ, which isn't calculated. Correlations that make electrons heavier are left out."], "structure": {"cell": {"a": 4.398, "c": 9.607}, "sites": [["La", "2d", "1/3", "2/3", 0.2459], ["Cu", "2d", "1/3", "2/3", 0.5753], ["Cu", "2d", "1/3", "2/3", 0.9494], ["Zn", "1a", 0, 0, 0], ["Sn", "1b", 0, 0, 0.5]], "relaxed_in": "r²SCAN", "starting_structure": "a calculated one from the Open Quantum Materials Database"}, "values": {"plasma_frequency_eV": 3.87, "rms_fermi_velocity_1e5_m_per_s": 4.13, "resistivity_times_mean_free_path_1e-16_ohm_m2": 15.8, "lowest_plasma_frequency_eV": 2.63, "highest_plasma_frequency_eV": 4.36, "resistivity_times_mean_free_path_along_best_axis_1e-16_ohm_m2": 13.1, "resistivity_times_mean_free_path_along_worst_axis_1e-16_ohm_m2": 26.8}, "ground_state": {"method": "r²SCAN", "program": "dft", "energy_above_hull_meV_per_atom": 95, "magnetic_order": "none"}, "notes_on_the_results": {"notes": ["The plasma frequency is 4.36 eV in the ab plane and 2.63 along c, with a root mean square of 3.87. On their own k-mesh, these sums have 0.68 states per eV and atom at the Fermi level.", "The resistivity times λ is 13.1 × 10⁻¹⁶ Ω m² in the ab plane and 26.8 along c, with a harmonic mean of 15.8."]}, "run_times": {"this_property": ["r²SCAN single point with band energies (8 atoms, 300 k-points, bands at 60 k-points): 17 s on 4 vCPUs (AMD EPYC).", "r²SCAN single point with band energies, 4 runs (8 atoms, 300 k-points): from 10 s (bands at 165 k-points) to 17 s (bands at 320 k-points) on 16 vCPUs (AMD EPYC), summing to 59 s.", "BoltzTraP2, band interpolation and Boltzmann transport, 3 runs (8 atoms, 6 bands): from 6 s (60 irreducible k-points) to 7 s (414 irreducible k-points) on 4 vCPUs (AMD EPYC), summing to 19 s.", "Together these used 18 vCPU-minutes."]}}